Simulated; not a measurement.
{"formula": "MgZnMn2O6", "space_group": "R3", "property": "a calculation that gave no result", "of": {"calculation": "magnetocrystalline anisotropy", "settings": {"functional": "r2SCAN", "self-consistent": false}}, "method": {"name": "magnetocrystalline anisotropy, for the crystal as relaxed in r²SCAN+U (U = 1.7 eV on Mn)", "program": "dft"}, "notes": ["The remaining notes are on the crystal's structure and ground state.", "In our tests on oxides, the gap in r²SCAN with a U missed measured ones by 0.5 eV on average, and was about as often too wide as too narrow.", "r²SCAN+U can choose the wrong magnetic order, or give one to a crystal that really has none."], "structure": {"cell": {"a": 4.949, "c": 13.756}, "sites": [["Mg", "3a", 0, 0, 0], ["Zn", "3a", 0, 0, 0.2746], ["Mn", "3a", 0, 0, 0.4817], ["Mn", "3a", 0, 0, 0.7991], ["O", "9b", 0.0165, 0.644, 0.0646], ["O", "9b", 0.0438, 0.3503, 0.5526]], "relaxed_in": "r²SCAN+U (U = 1.7 eV on Mn)", "starting_structure": "a guess, made by putting other elements into another crystal's structure, and relaxing or resizing it with learned potentials"}, "ground_state": {"method": "r²SCAN+U", "program": "dft", "energy_above_hull_meV_per_atom": 2, "magnetic_order": "ferromagnetic"}, "notes_on_the_results": {"notes": ["The anisotropy is not settled, since spin–orbit coupling cants the spins or mixes the levels too strongly for second variation to hold. Second variation gives K = 0.132 MJ/m³, which isn't given as a value. Spin–orbit coupling is added to the collinear state by second variation. In r²SCAN the spin moments within atomic spheres are Mn1 2.54, Mn2 2.52 μB. This calculation leaves out the U, so its moments and gap differ from the ground state's. The net spin moment gives μ₀M = 0.72 T. Without spin–orbit coupling, and on a rough k-mesh, the gap is about 2.3 eV. The finest k-mesh has 784 points, with 65 empty bands and a smearing of 0.05 eV."]}, "run_times": {"this_calculation": ["r²SCAN single point with force-theorem magnetic anisotropy (10 atoms, 98 k-points, spin-polarised): 28 s on 4 vCPUs (AMD EPYC).", "r²SCAN single point with force-theorem magnetic anisotropy (10 atoms, 98 k-points, 784-point k-mesh for the non-self-consistent bands, spin-polarised): 30 s on 16 vCPUs (AMD EPYC).", "pymatgen, Ewald sums of magnetic dipoles: 1 s on 4 vCPUs (Intel Xeon).", "Together these used 9.9 vCPU-minutes."]}}